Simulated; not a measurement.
{"formula": "LuBi", "space_group": "Fm-3m", "property": "optical response and colour of a metal", "method": {"name": "r²SCAN+rVV10", "program": "dft", "known_error": "In our tests on 21 metals, its reflectance near 633 nm missed the measured one by 4 percentage points in the median, but by 19 to 28 in copper, TiN and AuAl₂, and in an earlier test by 38 in VN."}, "notes": ["The spectrum is that of independent particles, without local fields or spin–orbit coupling. The free electrons' damping isn't calculated, but taken as 0.1 eV. The transitions between bands are smeared by 0.1 eV, and their lifetimes, which would smooth peaks and dips, are left out.", "A reflectance is a flat surface's at normal incidence, and the colour is that of its mirror reflection in daylight. They and ε are means over polarisations. The film is free-standing and has that mean ε, and the sunlight is AM1.5G. The sphere is far smaller than the wavelength, and a value for a range is a mean over photon energy.", "The lowest plasmon is taken as the first energy at which ε₁ rises through zero with an ε₂ under 2, or under 5 if that zero is sharp. The strongest peak of energy loss can lie far higher. Over 8 eV ε₁ often grazes zero, so the plasmon can be many eV wide, and another zero could have counted. Its energy hasn't been tested against measurement."], "structure": {"cell": {"a": 6.168}, "sites": [["Lu", "4a", 0, 0, 0], ["Bi", "4b", 0.5, 0.5, 0.5]], "relaxed_in": "r²SCAN+rVV10", "starting_structure": "a calculated one from the Materials Project"}, "values": {"unscreened_plasma_energy_of_free_electrons_eV": 2.35, "lowest_plasmon_eV": 13.19, "interband_onset_eV": null, "reflectance_percent": {"450 nm": 42, "550 nm": 43, "633 nm": 43, "650 nm": 43}, "permittivity_at_633_nm": {"ε1": 11, "ε2": 15}, "interband_ε2": {"0.5 eV": 9.2, "0.75 eV": 3.5, "1 eV": 1.3, "1.25 eV": 13, "1.5 eV": 15, "2 eV": 15, "3 eV": 14, "5 eV": 10}, "colour_CIELAB": {"L*": 72, "a*": 0, "b*": 1, "C*": 1}, "sunlight_absorbed_by_an_opaque_piece_percent": 58, "daylight_through_a_10_nm_film_percent": 29, "absorption_of_a_small_sphere_in_water_um2_per_um3": {"400 to 700 nm": 11, "700 to 1350 nm": 3.0}, "mean_interband_ε2_from_800_to_2500_nm": 7.9}, "ground_state": {"method": "r²SCAN+rVV10", "program": "dft", "energy_above_hull_meV_per_atom": 0, "magnetic_order": "none"}, "notes_on_the_results": {"notes": ["The mean ε₁ first rises through zero at 0.53 eV, but with an ε₂ of 13 that is too damped to count as a plasmon. The lowest zero that is sharp, or has little loss, is the plasmon at 13.19 eV.", "Up to 8 eV, the mean ε₂ of the transitions between bands has local peaks of 9.3 at 0.5 eV, 16 at 4.1 eV and 9.0 at 6.7 eV. It is already over 1 at 0.3 eV, the lowest energy that is looked at, so no onset is given. A clear window, in which it stays under 1 just above the plasmon, is looked for only where the plasmon lies under 5 eV.", "The absorption of a small sphere of it in water has no strong, clear peak between 0.5 and 5 eV, but rises to 52 μm² per μm³ by 5 eV. The sphere's plasmon needs ε₁ near −3.5 and a small ε₂.", "The remaining notes are on the crystal's structure and ground state.", "Spin–orbit coupling takes the ground state's density of states at the Fermi level from 0.11 to 0.14 per eV per atom."]}, "run_times": {"this_property": ["r²SCAN+rVV10 single point with independent-particle optics (2 atoms, 1,024 k-points, 22 empty bands): 22 s on 4 vCPUs (AMD EPYC)."]}}